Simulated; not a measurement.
{"material": "amorphous Si₀.₈La₀.₂O₁.₉ on GaN", "family": "amorphous insulators on GaN and silicon carbide", "design": {"channel": "GaN", "host": "Si", "guest": "La", "share": 0.2, "nitrogen": 0}, "what": "one periodic stack of amorphous Si₀.₈La₀.₂O₁.₉ and GaN(0001), with two interfaces", "formula": "Ga120La8H18N120O85Si32", "method": "Quenched from the melt with the learned potential PET-MAD, and partly relaxed in r²SCAN with the channel's inner planes held. The barriers use this stack's line-up, HSE06 edges for the channel, and dielectric-dependent PBE0 edges for the vibrating glass. The channel is two mirrored halves, whose backs are capped with hydrogen and face each other across a gap.", "check_against_measurements": {"summary": "Barriers for holes were compared with 18 photoemission values from three groups, mostly of simple oxides on GaN. A change of insulator within one group's values was 0.63 eV off, against 1.03 eV for predicting no change, but among the metal oxides alone it was hardly better than predicting no change. Barriers for electrons failed the same check (1.6 eV off, no better than no change), and oxynitrides, the interface's own dipole and the other properties are unchecked.", "properties": {"barrier for holes": {"bar": "missed, with an error in a change of 0.63 eV, where 0.5 was allowed and predicting no change gives 1.03", "least_change_taken_as_resolved": "0.65 eV"}}, "failed": {"barrier for electrons": "an error in a change of 1.63 eV, against a bar of 0.50 and 1.60 for predicting no change"}}, "known_limit": "Against 12 measured cases on GaN and SiC, ten of this method's conduction edges were within about 0.8 eV, as often high as low. MgO's was about 3 eV too low, and that of an oxide of Al and Ti 1.5 eV too high. So a change in the barrier for electrons between insulators was no better than predicting none.", "caveats": ["By our own rule, a cell is partly crystallised if its cations' strongest Bragg peak is over half a perfect crystal's. Glassy ones have 0.15 to 0.4 of it, and some lie between.", "The hybrid's gaps of these glasses can miss those of real films by about 2 eV either way. Silica's is 9.9 eV against a measured 8.9 (Afanas'ev and Stesmans, 2000), and MgO's barriers on GaN are 2.3 eV for holes and 0.1 for electrons, against a measured 1.2 and 2.8 (Supardan and colleagues, 2019)."], "against_photoemission": "This very pair wasn't compared. In the check's SiO₂ on GaN, the barrier for holes is within 0.1 eV of the median of 2 series of measurements (whose values span 1.2 eV). This design may miss by another amount.", "quench_ps": 13.8, "partly_crystallised": false, "strongest_bragg_peak_of_the_cations": 0.204, "barriers_ev": {"electrons": 3.589, "holes": 1.427}, "r2scan_gap_at_one_k_point_ev": 2.331, "largest_force_left_ev_angstrom": 0.116, "structure_from_learned_potential": {"lattice_angstrom": [[9.567, 5.524, 0.0], [-9.567, 5.524, 0.0], [0.0, 0.0, 47.189]], "sites_fractional": [["Ga", 0.0018, 0.501, 0.5937], ["Ga", 0.1653, 0.8325, 0.5907], ["Ga", 0.0059, 0.0023, 0.5951], ["Ga", 0.166, 0.3308, 0.5946], ["Ga", 0.335, 0.6701, 0.5921], ["Ga", 0.3389, 0.1715, 0.5943], ["Ga", 0.4997, 0.5, 0.5943], ["Ga", 0.6698, 0.8343, 0.5965], ["Ga", 0.5019, 0.0005, 0.588], ["Ga", 0.6665, 0.3374, 0.5958], ["Ga", 0.8339, 0.6656, 0.5941], ["Ga", 0.8362, 0.1697, 0.5973], ["N", 0.1659, 0.6667, 0.5788], ["N", 0.3339, 0.9999, 0.5808], ["N", 0.1711, 0.1661, 0.5805], ["N", 0.332, 0.5006, 0.5814], ["N", 0.5058, 0.8357, 0.5802], ["N", 0.5038, 0.3363, 0.5794], ["N", 0.6676, 0.6681, 0.5817], ["N", 0.8367, 0.0031, 0.5831], ["N", 0.6682, 0.1703, 0.5819], ["N", 0.8339, 0.4986, 0.5812], ["N", 0.9994, 0.8331, 0.5795], ["N", 0.9988, 0.3334, 0.5812], ["Ga", 0.1659, 0.6659, 0.5384], ["Ga", 0.3325, 0.0007, 0.5385], ["Ga", 0.1671, 0.1663, 0.5396], ["Ga", 0.3329, 0.499, 0.5396], ["Ga", 0.5013, 0.8325, 0.5386], ["Ga", 0.501, 0.334, 0.5392], ["Ga", 0.6667, 0.6668, 0.54], ["Ga", 0.8339, 0.0007, 0.5407], ["Ga", 0.6692, 0.1696, 0.5395], ["Ga", 0.8333, 0.4998, 0.5397], ["Ga", 0.999, 0.8333, 0.5389], ["Ga", 0.9997, 0.3331, 0.5399], ["N", 0.0, 0.5, 0.526], ["N", 0.1667, 0.8333, 0.526], ["N", 0.0, 0.0, 0.526], ["N", 0.1667, 0.3333, 0.526], ["N", 0.3333, 0.6667, 0.526], ["N", 0.3333, 0.1667, 0.526], ["N", 0.5, 0.5, 0.526], ["N", 0.6667, 0.8333, 0.526], ["N", 0.5, 0.0, 0.526], ["N", 0.6667, 0.3333, 0.526], ["N", 0.8333, 0.6667, 0.526], ["N", 0.8333, 0.1667, 0.526], ["Ga", 0.0, 0.5, 0.4845], ["Ga", 0.1667, 0.8333, 0.4845], ["Ga", 0.0, 0.0, 0.4845], ["Ga", 0.1667, 0.3333, 0.4845], ["Ga", 0.3333, 0.6667, 0.4845], ["Ga", 0.3333, 0.1667, 0.4845], ["Ga", 0.5, 0.5, 0.4845], ["Ga", 0.6667, 0.8333, 0.4845], ["Ga", 0.5, 0.0, 0.4845], ["Ga", 0.6667, 0.3333, 0.4845], ["Ga", 0.8333, 0.6667, 0.4845], ["Ga", 0.8333, 0.1667, 0.4845], ["N", 0.1667, 0.6667, 0.4709], ["N", 0.3333, 1.0, 0.4709], ["N", 0.1667, 0.1667, 0.4709], ["N", 0.3333, 0.5, 0.4709], ["N", 0.5, 0.8333, 0.4709], ["N", 0.5, 0.3333, 0.4709], ["N", 0.6667, 0.6667, 0.4709], ["N", 0.8333, 1.0, 0.4709], ["N", 0.6667, 0.1667, 0.4709], ["N", 0.8333, 0.5, 0.4709], ["N", 0.0, 0.8333, 0.4709], ["N", 1.0, 0.3333, 0.4709], ["Ga", 0.1667, 0.6667, 0.4295], ["Ga", 0.3333, 1.0, 0.4295], ["Ga", 0.1667, 0.1667, 0.4295], ["Ga", 0.3333, 0.5, 0.4295], ["Ga", 0.5, 0.8333, 0.4295], ["Ga", 0.5, 0.3333, 0.4295], ["Ga", 0.6667, 0.6667, 0.4295], ["Ga", 0.8333, 1.0, 0.4295], ["Ga", 0.6667, 0.1667, 0.4295], ["Ga", 0.8333, 0.5, 0.4295], ["Ga", 0.0, 0.8333, 0.4295], ["Ga", 1.0, 0.3333, 0.4295], ["N", 0.0, 0.5, 0.4159], ["N", 0.1667, 0.8333, 0.4159], ["N", 0.0, 0.0, 0.4159], ["N", 0.1667, 0.3333, 0.4159], ["N", 0.3333, 0.6667, 0.4159], ["N", 0.3333, 0.1667, 0.4159], ["N", 0.5, 0.5, 0.4159], ["N", 0.6667, 0.8333, 0.4159], ["N", 0.5, 0.0, 0.4159], ["N", 0.6667, 0.3333, 0.4159], ["N", 0.8333, 0.6667, 0.4159], ["N", 0.8333, 0.1667, 0.4159], ["Ga", 0.0, 0.5, 0.3744], ["Ga", 0.1667, 0.8333, 0.3744], ["Ga", 0.0, 0.0, 0.3744], ["Ga", 0.1667, 0.3333, 0.3744], ["Ga", 0.3333, 0.6667, 0.3744], ["Ga", 0.3333, 0.1667, 0.3744], ["Ga", 0.5, 0.5, 0.3744], ["Ga", 0.6667, 0.8333, 0.3744], ["Ga", 0.5, 0.0, 0.3744], ["Ga", 0.6667, 0.3333, 0.3744], ["Ga", 0.8333, 0.6667, 0.3744], ["Ga", 0.8333, 0.1667, 0.3744], ["N", 0.1667, 0.6667, 0.3609], ["N", 0.3333, 1.0, 0.3609], ["N", 0.1667, 0.1667, 0.3609], ["N", 0.3333, 0.5, 0.3609], ["N", 0.5, 0.8333, 0.3609], ["N", 0.5, 0.3333, 0.3609], ["N", 0.6667, 0.6667, 0.3609], ["N", 0.8333, 1.0, 0.3609], ["N", 0.6667, 0.1667, 0.3609], ["N", 0.8333, 0.5, 0.3609], ["N", 0.0, 0.8333, 0.3609], ["N", 1.0, 0.3333, 0.3609], ["H", 0.3333, 1.0, 0.3392], ["H", 0.1667, 0.1667, 0.3392], ["H", 0.3333, 0.5, 0.3392], ["H", 0.5, 0.8333, 0.3392], ["H", 0.6667, 0.6667, 0.3392], ["H", 0.6667, 0.1667, 0.3392], ["H", 0.8333, 0.5, 0.3392], ["H", 0.0, 0.8333, 0.3392], ["H", 1.0, 0.3333, 0.3392], ["Ga", 0.0082, 0.4971, 0.0027], ["Ga", 0.1654, 0.8326, 0.0019], ["Ga", 0.9976, 0.0055, 0.9995], ["Ga", 0.1768, 0.3415, 0.9992], ["Ga", 0.3341, 0.6598, 0.9952], ["Ga", 0.3287, 0.1655, 0.0004], ["Ga", 0.5022, 0.5011, 0.9994], ["Ga", 0.6689, 0.8317, 0.001], ["Ga", 0.496, 0.995, 0.0036], ["Ga", 0.6639, 0.3285, 0.0045], ["Ga", 0.8295, 0.661, 0.9993], ["Ga", 0.8235, 0.1586, 0.9991], ["N", 0.1708, 0.6695, 0.0137], ["N", 0.3313, 0.0004, 0.0149], ["N", 0.1659, 0.1662, 0.0143], ["N", 0.3406, 0.5026, 0.014], ["N", 0.499, 0.8303, 0.0134], ["N", 0.4976, 0.3324, 0.0129], ["N", 0.668, 0.6621, 0.0144], ["N", 0.8305, 0.9994, 0.014], ["N", 0.6622, 0.1627, 0.0154], ["N", 0.8352, 0.4968, 0.0142], ["N", 0.9952, 0.8328, 0.0115], ["N", 0.9952, 0.322, 0.0129], ["Ga", 0.1689, 0.6675, 0.055], ["Ga", 0.3331, 0.0005, 0.0558], ["Ga", 0.1664, 0.1667, 0.055], ["Ga", 0.3343, 0.501, 0.0547], ["Ga", 0.4992, 0.8313, 0.0547], ["Ga", 0.4985, 0.3337, 0.0551], ["Ga", 0.6666, 0.6656, 0.0551], ["Ga", 0.833, 0.0, 0.055], ["Ga", 0.6669, 0.1657, 0.0562], ["Ga", 0.8344, 0.5008, 0.0555], ["Ga", 0.9988, 0.8336, 0.0543], ["Ga", 0.9994, 0.3305, 0.0546], ["N", 0.0, 0.5, 0.0686], ["N", 0.1667, 0.8333, 0.0686], ["N", 0.0, 0.0, 0.0686], ["N", 0.1667, 0.3333, 0.0686], ["N", 0.3333, 0.6667, 0.0686], ["N", 0.3333, 0.1667, 0.0686], ["N", 0.5, 0.5, 0.0686], ["N", 0.6667, 0.8333, 0.0686], ["N", 0.5, 0.0, 0.0686], ["N", 0.6667, 0.3333, 0.0686], ["N", 0.8333, 0.6667, 0.0686], ["N", 0.8333, 0.1667, 0.0686], ["Ga", 0.0, 0.5, 0.1101], ["Ga", 0.1667, 0.8333, 0.1101], ["Ga", 0.0, 0.0, 0.1101], ["Ga", 0.1667, 0.3333, 0.1101], ["Ga", 0.3333, 0.6667, 0.1101], ["Ga", 0.3333, 0.1667, 0.1101], ["Ga", 0.5, 0.5, 0.1101], ["Ga", 0.6667, 0.8333, 0.1101], ["Ga", 0.5, 0.0, 0.1101], ["Ga", 0.6667, 0.3333, 0.1101], ["Ga", 0.8333, 0.6667, 0.1101], ["Ga", 0.8333, 0.1667, 0.1101], ["N", 0.1667, 0.6667, 0.1236], ["N", 0.3333, 1.0, 0.1236], ["N", 0.1667, 0.1667, 0.1236], ["N", 0.3333, 0.5, 0.1236], ["N", 0.5, 0.8333, 0.1236], ["N", 0.5, 0.3333, 0.1236], ["N", 0.6667, 0.6667, 0.1236], ["N", 0.8333, 1.0, 0.1236], ["N", 0.6667, 0.1667, 0.1236], ["N", 0.8333, 0.5, 0.1236], ["N", 0.0, 0.8333, 0.1236], ["N", 1.0, 0.3333, 0.1236], ["Ga", 0.1667, 0.6667, 0.1651], ["Ga", 0.3333, 1.0, 0.1651], ["Ga", 0.1667, 0.1667, 0.1651], ["Ga", 0.3333, 0.5, 0.1651], ["Ga", 0.5, 0.8333, 0.1651], ["Ga", 0.5, 0.3333, 0.1651], ["Ga", 0.6667, 0.6667, 0.1651], ["Ga", 0.8333, 1.0, 0.1651], ["Ga", 0.6667, 0.1667, 0.1651], ["Ga", 0.8333, 0.5, 0.1651], ["Ga", 0.0, 0.8333, 0.1651], ["Ga", 1.0, 0.3333, 0.1651], ["N", 0.0, 0.5, 0.1787], ["N", 0.1667, 0.8333, 0.1787], ["N", 0.0, 0.0, 0.1787], ["N", 0.1667, 0.3333, 0.1787], ["N", 0.3333, 0.6667, 0.1787], ["N", 0.3333, 0.1667, 0.1787], ["N", 0.5, 0.5, 0.1787], ["N", 0.6667, 0.8333, 0.1787], ["N", 0.5, 0.0, 0.1787], ["N", 0.6667, 0.3333, 0.1787], ["N", 0.8333, 0.6667, 0.1787], ["N", 0.8333, 0.1667, 0.1787], ["Ga", 0.0, 0.5, 0.2202], ["Ga", 0.1667, 0.8333, 0.2202], ["Ga", 0.0, 0.0, 0.2202], ["Ga", 0.1667, 0.3333, 0.2202], ["Ga", 0.3333, 0.6667, 0.2202], ["Ga", 0.3333, 0.1667, 0.2202], ["Ga", 0.5, 0.5, 0.2202], ["Ga", 0.6667, 0.8333, 0.2202], ["Ga", 0.5, 0.0, 0.2202], ["Ga", 0.6667, 0.3333, 0.2202], ["Ga", 0.8333, 0.6667, 0.2202], ["Ga", 0.8333, 0.1667, 0.2202], ["N", 0.1667, 0.6667, 0.2337], ["N", 0.3333, 1.0, 0.2337], ["N", 0.1667, 0.1667, 0.2337], ["N", 0.3333, 0.5, 0.2337], ["N", 0.5, 0.8333, 0.2337], ["N", 0.5, 0.3333, 0.2337], ["N", 0.6667, 0.6667, 0.2337], ["N", 0.8333, 1.0, 0.2337], ["N", 0.6667, 0.1667, 0.2337], ["N", 0.8333, 0.5, 0.2337], ["N", 0.0, 0.8333, 0.2337], ["N", 1.0, 0.3333, 0.2337], ["H", 0.3333, 1.0, 0.2553], ["H", 0.1667, 0.1667, 0.2553], ["H", 0.3333, 0.5, 0.2553], ["H", 0.5, 0.8333, 0.2553], ["H", 0.6667, 0.6667, 0.2553], ["H", 0.6667, 0.1667, 0.2553], ["H", 0.8333, 0.5, 0.2553], ["H", 0.0, 0.8333, 0.2553], ["H", 1.0, 0.3333, 0.2553], ["O", 0.7699, 0.2968, 0.8105], ["O", 0.322, 0.7132, 0.6286], ["O", 0.2895, 0.2867, 0.7744], ["O", 0.3321, 0.1713, 0.8722], ["O", 0.0044, 0.8002, 0.6778], ["Si", 0.166, 0.672, 0.8475], ["O", 0.2825, 0.7418, 0.8215], ["O", 0.7474, 0.1408, 0.8562], ["O", 0.2078, 0.1903, 0.674], ["Si", 0.7666, 0.4805, 0.8886], ["Si", 0.0839, 0.1939, 0.9459], ["Si", 0.788, 0.2091, 0.785], ["O", 0.6396, 0.8439, 0.8078], ["O", 0.7971, 0.9254, 0.8512], ["Si", 0.1724, 0.5371, 0.6929], ["O", 0.866, 0.6415, 0.884], ["Si", 0.6875, 0.7829, 0.8346], ["La", 0.8494, 0.4759, 0.6757], ["Si", 0.3282, 0.4009, 0.7998], ["O", 0.0196, 0.9634, 0.6324], ["O", 0.4792, 0.864, 0.7272], ["Si", 0.5495, 0.6831, 0.9497], ["O", 0.3368, 0.1418, 0.9609], ["O", 0.1393, 0.1719, 0.9152], ["O", 0.6448, 0.0563, 0.7746], ["O", 0.7834, 0.9172, 0.7599], ["O", 0.0365, 0.9877, 0.7768], ["Si", 0.2422, 0.5563, 0.8938], ["O", 0.2189, 0.4511, 0.7973], ["Si", 0.4586, 0.7159, 0.7174], ["O", 0.7945, 0.6092, 0.707], ["O", 0.7508, 0.2412, 0.6863], ["O", 0.776, 0.8121, 0.6803], ["O", 0.1606, 0.54, 0.8645], ["O", 0.299, 0.0649, 0.7652], ["Si", 0.1772, 0.6797, 0.6421], ["O", 0.2989, 0.4527, 0.9001], ["O", 0.5072, 0.7287, 0.6839], ["O", 0.529, 0.2895, 0.7514], ["O", 0.6913, 0.8035, 0.9638], ["O", 0.3727, 0.0812, 0.6983], ["O", 0.034, 0.5361, 0.6328], ["Si", 0.8053, 0.4638, 0.9504], ["O", 0.6018, 0.433, 0.8904], ["Si", 0.5026, 0.3402, 0.644], ["La", 0.3983, 0.3355, 0.9196], ["Si", 0.1752, 0.9902, 0.7888], ["O", 0.8009, 0.181, 0.6346], ["O", 0.7868, 0.4, 0.8613], ["O", 0.1452, 0.8354, 0.791], ["O", 0.9627, 0.1861, 0.6766], ["O", 0.1349, 0.5539, 0.919], ["Si", 0.7158, 0.2564, 0.8429], ["O", 0.1109, 0.2661, 0.6299], ["O", 0.4959, 0.5011, 0.7974], ["O", 0.9495, 0.47, 0.9619], ["Si", 0.6517, 0.8342, 0.668], ["Si", 0.3256, 0.9967, 0.9504], ["O", 0.8552, 0.1162, 0.7985], ["O", 0.3745, 0.718, 0.8927], ["O", 0.869, 0.6789, 0.6326], ["O", 0.3213, 0.3264, 0.8312], ["Si", 0.0326, 0.0739, 0.8897], ["O", 0.6164, 0.9219, 0.8869], ["O", 0.0113, 0.2897, 0.9391], ["O", 0.5571, 0.6951, 0.8582], ["Si", 0.0766, 0.4521, 0.9463], ["Si", 0.7251, 0.9687, 0.7854], ["La", 0.4261, 0.017, 0.876], ["Si", 0.3622, 0.2237, 0.7534], ["O", 0.1965, 0.8536, 0.9631], ["O", 0.4862, 0.3334, 0.6785], ["O", 0.7538, 0.1316, 0.9619], ["O", 0.5145, 0.5228, 0.9593], ["O", 0.393, 0.187, 0.631], ["O", 0.8615, 0.3022, 0.7583], ["O", 0.8417, 0.7148, 0.7689], ["Si", 0.148, 0.696, 0.7986], ["O", 0.1464, 0.8108, 0.6325], ["O", 0.2194, 0.0627, 0.8201], ["O", 0.6449, 0.8226, 0.6343], ["O", 0.0918, 0.1406, 0.8587], ["O", 0.6617, 0.3716, 0.635], ["O", 0.5311, 0.6493, 0.736], ["Si", 0.9042, 0.8712, 0.7585], ["O", 0.7363, 0.6753, 0.8272], ["O", 0.1286, 0.6122, 0.7705], ["O", 0.4205, 0.7031, 0.9593], ["O", 0.1847, 0.6717, 0.6758], ["La", 0.5816, 0.4554, 0.839], ["O", 0.8184, 0.4392, 0.9176], ["Si", 0.3391, 0.2043, 0.6925], ["O", 0.5519, 0.2019, 0.8427], ["La", 0.64, 0.5454, 0.7527], ["O", 0.9442, 0.882, 0.725], ["O", 0.2885, 0.5945, 0.718], ["O", 0.2253, 0.3007, 0.9627], ["La", 0.0559, 0.7694, 0.9105], ["O", 0.894, 0.0891, 0.8944], ["O", 0.5747, 0.6882, 0.9152], ["Si", 0.6348, 0.15, 0.947], ["Si", 0.7689, 0.0244, 0.872], ["O", 0.1984, 0.4287, 0.6743], ["O", 0.0193, 0.4619, 0.7065], ["O", 0.1729, 0.501, 0.9738], ["Si", 0.1215, 0.2658, 0.6636], ["O", 0.0353, 0.6145, 0.8251], ["O", 0.1919, 0.7937, 0.87], ["O", 0.5956, 0.1505, 0.9151], ["O", 0.3079, 0.2515, 0.7233], ["La", 0.5562, 0.0878, 0.722], ["Si", 0.8054, 0.152, 0.668], ["Si", 0.0032, 0.8214, 0.6441], ["O", 0.8161, 0.6064, 0.9604], ["La", 0.1046, 0.4176, 0.7548], ["O", 0.4804, 0.4645, 0.632], ["Si", 0.8746, 0.7743, 0.699], ["Si", 0.2394, 0.1698, 0.8457], ["O", 0.0082, 0.9233, 0.8947], ["Si", 0.5332, 0.7506, 0.8886], ["O", 0.6685, 0.315, 0.962], ["O", 0.4839, 0.024, 0.9625], ["O", 0.9909, 0.0499, 0.962], ["O", 0.3027, 0.9769, 0.9172], ["O", 0.6896, 0.9929, 0.6774]]}, "structure_after_r2scan": {"lattice_angstrom": [[9.567, 5.524, 0.0], [-9.567, 5.524, 0.0], [0.0, 0.0, 47.189]], "sites_fractional": [["Ga", 0.0029, 0.5009, 0.594], ["Ga", 0.1656, 0.8321, 0.591], ["Ga", 0.0062, 0.0023, 0.5951], ["Ga", 0.1666, 0.3304, 0.5948], ["Ga", 0.3359, 0.6702, 0.5923], ["Ga", 0.3393, 0.1711, 0.5944], ["Ga", 0.5001, 0.4994, 0.5946], ["Ga", 0.6699, 0.8339, 0.5962], ["Ga", 0.5023, 0.0002, 0.5888], ["Ga", 0.6671, 0.337, 0.5959], ["Ga", 0.8346, 0.6654, 0.5943], ["Ga", 0.8366, 0.169, 0.5971], ["N", 0.1663, 0.6667, 0.5789], ["N", 0.3341, 0.9993, 0.5809], ["N", 0.1715, 0.166, 0.5806], ["N", 0.3326, 0.5006, 0.5815], ["N", 0.5058, 0.8356, 0.58], ["N", 0.5044, 0.3359, 0.5794], ["N", 0.6682, 0.6675, 0.5817], ["N", 0.8371, 0.0026, 0.5828], ["N", 0.6684, 0.1698, 0.5818], ["N", 0.835, 0.4987, 0.5813], ["N", 0.0002, 0.8329, 0.5796], ["N", 0.9998, 0.3334, 0.5813], ["Ga", 0.1658, 0.6659, 0.5385], ["Ga", 0.3326, 0.0006, 0.5388], ["Ga", 0.1672, 0.1663, 0.5397], ["Ga", 0.333, 0.499, 0.5399], ["Ga", 0.5013, 0.8327, 0.5387], ["Ga", 0.501, 0.334, 0.5393], ["Ga", 0.6668, 0.6666, 0.5402], ["Ga", 0.834, 0.0006, 0.5408], ["Ga", 0.6689, 0.1694, 0.5397], ["Ga", 0.8334, 0.4998, 0.54], ["Ga", 0.9991, 0.8333, 0.539], ["Ga", 0.9998, 0.3332, 0.5401], ["N", 0.0, 0.5, 0.526], ["N", 0.1667, 0.8333, 0.526], ["N", 0.0, 0.0, 0.526], ["N", 0.1667, 0.3333, 0.526], ["N", 0.3333, 0.6667, 0.526], ["N", 0.3333, 0.1667, 0.526], ["N", 0.5, 0.5, 0.526], ["N", 0.6667, 0.8333, 0.526], ["N", 0.5, 0.0, 0.526], ["N", 0.6667, 0.3333, 0.526], ["N", 0.8333, 0.6667, 0.526], ["N", 0.8333, 0.1667, 0.526], ["Ga", 0.0, 0.5, 0.4845], ["Ga", 0.1667, 0.8333, 0.4845], ["Ga", 0.0, 0.0, 0.4845], ["Ga", 0.1667, 0.3333, 0.4845], ["Ga", 0.3333, 0.6667, 0.4845], ["Ga", 0.3333, 0.1667, 0.4845], ["Ga", 0.5, 0.5, 0.4845], ["Ga", 0.6667, 0.8333, 0.4845], ["Ga", 0.5, 0.0, 0.4845], ["Ga", 0.6667, 0.3333, 0.4845], ["Ga", 0.8333, 0.6667, 0.4845], ["Ga", 0.8333, 0.1667, 0.4845], ["N", 0.1667, 0.6667, 0.4709], ["N", 0.3333, 1.0, 0.4709], ["N", 0.1667, 0.1667, 0.4709], ["N", 0.3333, 0.5, 0.4709], ["N", 0.5, 0.8333, 0.4709], ["N", 0.5, 0.3333, 0.4709], ["N", 0.6667, 0.6667, 0.4709], ["N", 0.8333, 1.0, 0.4709], ["N", 0.6667, 0.1667, 0.4709], ["N", 0.8333, 0.5, 0.4709], ["N", 0.0, 0.8333, 0.4709], ["N", 1.0, 0.3333, 0.4709], ["Ga", 0.1667, 0.6667, 0.4295], ["Ga", 0.3333, 1.0, 0.4295], ["Ga", 0.1667, 0.1667, 0.4295], ["Ga", 0.3333, 0.5, 0.4295], ["Ga", 0.5, 0.8333, 0.4295], ["Ga", 0.5, 0.3333, 0.4295], ["Ga", 0.6667, 0.6667, 0.4295], ["Ga", 0.8333, 1.0, 0.4295], ["Ga", 0.6667, 0.1667, 0.4295], ["Ga", 0.8333, 0.5, 0.4295], ["Ga", 0.0, 0.8333, 0.4295], ["Ga", 1.0, 0.3333, 0.4295], ["N", 0.0, 0.5, 0.4159], ["N", 0.1667, 0.8333, 0.4159], ["N", 0.0, 0.0, 0.4159], ["N", 0.1667, 0.3333, 0.4159], ["N", 0.3333, 0.6667, 0.4159], ["N", 0.3333, 0.1667, 0.4159], ["N", 0.5, 0.5, 0.4159], ["N", 0.6667, 0.8333, 0.4159], ["N", 0.5, 0.0, 0.4159], ["N", 0.6667, 0.3333, 0.4159], ["N", 0.8333, 0.6667, 0.4159], ["N", 0.8333, 0.1667, 0.4159], ["Ga", 0.0, 0.5, 0.3744], ["Ga", 0.1667, 0.8333, 0.3744], ["Ga", 0.0, 0.0, 0.3744], ["Ga", 0.1667, 0.3333, 0.3744], ["Ga", 0.3333, 0.6667, 0.3744], ["Ga", 0.3333, 0.1667, 0.3744], ["Ga", 0.5, 0.5, 0.3744], ["Ga", 0.6667, 0.8333, 0.3744], ["Ga", 0.5, 0.0, 0.3744], ["Ga", 0.6667, 0.3333, 0.3744], ["Ga", 0.8333, 0.6667, 0.3744], ["Ga", 0.8333, 0.1667, 0.3744], ["N", 0.1667, 0.6667, 0.3609], ["N", 0.3333, 1.0, 0.3609], ["N", 0.1667, 0.1667, 0.3609], ["N", 0.3333, 0.5, 0.3609], ["N", 0.5, 0.8333, 0.3609], ["N", 0.5, 0.3333, 0.3609], ["N", 0.6667, 0.6667, 0.3609], ["N", 0.8333, 1.0, 0.3609], ["N", 0.6667, 0.1667, 0.3609], ["N", 0.8333, 0.5, 0.3609], ["N", 0.0, 0.8333, 0.3609], ["N", 1.0, 0.3333, 0.3609], ["H", 0.3333, 1.0, 0.3392], ["H", 0.1667, 0.1667, 0.3392], ["H", 0.3333, 0.5, 0.3392], ["H", 0.5, 0.8333, 0.3392], ["H", 0.6667, 0.6667, 0.3392], ["H", 0.6667, 0.1667, 0.3392], ["H", 0.8333, 0.5, 0.3392], ["H", 0.0, 0.8333, 0.3392], ["H", 1.0, 0.3333, 0.3392], ["Ga", 0.0091, 0.4999, 0.0029], ["Ga", 0.1661, 0.8357, 0.0014], ["Ga", 0.9982, 0.0085, 0.9994], ["Ga", 0.177, 0.3442, 0.9989], ["Ga", 0.3348, 0.6615, 0.9949], ["Ga", 0.3298, 0.1685, 0.0008], ["Ga", 0.5028, 0.5032, 0.9994], ["Ga", 0.6695, 0.8336, 0.0005], ["Ga", 0.4961, 0.9971, 0.003], ["Ga", 0.665, 0.331, 0.0043], ["Ga", 0.83, 0.6636, 0.9993], ["Ga", 0.823, 0.1603, 0.9989], ["N", 0.1715, 0.6728, 0.0136], ["N", 0.3321, 0.0025, 0.0148], ["N", 0.1664, 0.1684, 0.0143], ["N", 0.3411, 0.5043, 0.0141], ["N", 0.5, 0.8328, 0.0131], ["N", 0.4992, 0.335, 0.0131], ["N", 0.6686, 0.6644, 0.0144], ["N", 0.8307, 0.0013, 0.0139], ["N", 0.662, 0.1645, 0.0152], ["N", 0.8355, 0.499, 0.0143], ["N", 0.9959, 0.8356, 0.0115], ["N", 0.9952, 0.3239, 0.0129], ["Ga", 0.1692, 0.6683, 0.0548], ["Ga", 0.3332, 0.0006, 0.0557], ["Ga", 0.1663, 0.167, 0.0549], ["Ga", 0.3343, 0.5012, 0.0546], ["Ga", 0.4994, 0.8319, 0.0545], ["Ga", 0.4987, 0.3341, 0.0551], ["Ga", 0.6666, 0.666, 0.0551], ["Ga", 0.8329, 0.0002, 0.0549], ["Ga", 0.6667, 0.1658, 0.056], ["Ga", 0.8342, 0.501, 0.0555], ["Ga", 0.9989, 0.8339, 0.0542], ["Ga", 0.9994, 0.3305, 0.0545], ["N", 0.0, 0.5, 0.0686], ["N", 0.1667, 0.8333, 0.0686], ["N", 0.0, 0.0, 0.0686], ["N", 0.1667, 0.3333, 0.0686], ["N", 0.3333, 0.6667, 0.0686], ["N", 0.3333, 0.1667, 0.0686], ["N", 0.5, 0.5, 0.0686], ["N", 0.6667, 0.8333, 0.0686], ["N", 0.5, 0.0, 0.0686], ["N", 0.6667, 0.3333, 0.0686], ["N", 0.8333, 0.6667, 0.0686], ["N", 0.8333, 0.1667, 0.0686], ["Ga", 0.0, 0.5, 0.1101], ["Ga", 0.1667, 0.8333, 0.1101], ["Ga", 0.0, 0.0, 0.1101], ["Ga", 0.1667, 0.3333, 0.1101], ["Ga", 0.3333, 0.6667, 0.1101], ["Ga", 0.3333, 0.1667, 0.1101], ["Ga", 0.5, 0.5, 0.1101], ["Ga", 0.6667, 0.8333, 0.1101], ["Ga", 0.5, 0.0, 0.1101], ["Ga", 0.6667, 0.3333, 0.1101], ["Ga", 0.8333, 0.6667, 0.1101], ["Ga", 0.8333, 0.1667, 0.1101], ["N", 0.1667, 0.6667, 0.1236], ["N", 0.3333, 1.0, 0.1236], ["N", 0.1667, 0.1667, 0.1236], ["N", 0.3333, 0.5, 0.1236], ["N", 0.5, 0.8333, 0.1236], ["N", 0.5, 0.3333, 0.1236], ["N", 0.6667, 0.6667, 0.1236], ["N", 0.8333, 1.0, 0.1236], ["N", 0.6667, 0.1667, 0.1236], ["N", 0.8333, 0.5, 0.1236], ["N", 0.0, 0.8333, 0.1236], ["N", 1.0, 0.3333, 0.1236], ["Ga", 0.1667, 0.6667, 0.1651], ["Ga", 0.3333, 1.0, 0.1651], ["Ga", 0.1667, 0.1667, 0.1651], ["Ga", 0.3333, 0.5, 0.1651], ["Ga", 0.5, 0.8333, 0.1651], ["Ga", 0.5, 0.3333, 0.1651], ["Ga", 0.6667, 0.6667, 0.1651], ["Ga", 0.8333, 1.0, 0.1651], ["Ga", 0.6667, 0.1667, 0.1651], ["Ga", 0.8333, 0.5, 0.1651], ["Ga", 0.0, 0.8333, 0.1651], ["Ga", 1.0, 0.3333, 0.1651], ["N", 0.0, 0.5, 0.1787], ["N", 0.1667, 0.8333, 0.1787], ["N", 0.0, 0.0, 0.1787], ["N", 0.1667, 0.3333, 0.1787], ["N", 0.3333, 0.6667, 0.1787], ["N", 0.3333, 0.1667, 0.1787], ["N", 0.5, 0.5, 0.1787], ["N", 0.6667, 0.8333, 0.1787], ["N", 0.5, 0.0, 0.1787], ["N", 0.6667, 0.3333, 0.1787], ["N", 0.8333, 0.6667, 0.1787], ["N", 0.8333, 0.1667, 0.1787], ["Ga", 0.0, 0.5, 0.2202], ["Ga", 0.1667, 0.8333, 0.2202], ["Ga", 0.0, 0.0, 0.2202], ["Ga", 0.1667, 0.3333, 0.2202], ["Ga", 0.3333, 0.6667, 0.2202], ["Ga", 0.3333, 0.1667, 0.2202], ["Ga", 0.5, 0.5, 0.2202], ["Ga", 0.6667, 0.8333, 0.2202], ["Ga", 0.5, 0.0, 0.2202], ["Ga", 0.6667, 0.3333, 0.2202], ["Ga", 0.8333, 0.6667, 0.2202], ["Ga", 0.8333, 0.1667, 0.2202], ["N", 0.1667, 0.6667, 0.2337], ["N", 0.3333, 1.0, 0.2337], ["N", 0.1667, 0.1667, 0.2337], ["N", 0.3333, 0.5, 0.2337], ["N", 0.5, 0.8333, 0.2337], ["N", 0.5, 0.3333, 0.2337], ["N", 0.6667, 0.6667, 0.2337], ["N", 0.8333, 1.0, 0.2337], ["N", 0.6667, 0.1667, 0.2337], ["N", 0.8333, 0.5, 0.2337], ["N", 0.0, 0.8333, 0.2337], ["N", 1.0, 0.3333, 0.2337], ["H", 0.3333, 1.0, 0.2553], ["H", 0.1667, 0.1667, 0.2553], ["H", 0.3333, 0.5, 0.2553], ["H", 0.5, 0.8333, 0.2553], ["H", 0.6667, 0.6667, 0.2553], ["H", 0.6667, 0.1667, 0.2553], ["H", 0.8333, 0.5, 0.2553], ["H", 0.0, 0.8333, 0.2553], ["H", 1.0, 0.3333, 0.2553], ["O", 0.761, 0.305, 0.8108], ["O", 0.3225, 0.7152, 0.6286], ["O", 0.3334, 0.3093, 0.7757], ["O", 0.3203, 0.1787, 0.8727], ["O", 0.0054, 0.8034, 0.6781], ["Si", 0.1582, 0.6821, 0.8497], ["O", 0.2721, 0.7588, 0.8235], ["O", 0.6965, 0.1321, 0.8569], ["O", 0.2104, 0.1941, 0.6749], ["Si", 0.7611, 0.479, 0.89], ["Si", 0.0788, 0.1981, 0.9457], ["Si", 0.7817, 0.2237, 0.7844], ["O", 0.6359, 0.8648, 0.8074], ["O", 0.7976, 0.963, 0.8502], ["Si", 0.1763, 0.5398, 0.6932], ["O", 0.8468, 0.6418, 0.8841], ["Si", 0.6969, 0.8174, 0.8342], ["La", 0.8508, 0.4768, 0.676], ["Si", 0.3585, 0.4266, 0.7992], ["O", 0.0191, 0.9637, 0.6323], ["O", 0.4872, 0.8614, 0.7283], ["Si", 0.5503, 0.6845, 0.9495], ["O", 0.3397, 0.1502, 0.9615], ["O", 0.13, 0.1775, 0.9146], ["O", 0.6411, 0.0717, 0.7733], ["O", 0.7781, 0.9312, 0.7587], ["O", 0.0309, 0.0045, 0.7748], ["Si", 0.2434, 0.5672, 0.8941], ["O", 0.2478, 0.474, 0.7943], ["Si", 0.4637, 0.7146, 0.7172], ["O", 0.7992, 0.6118, 0.7071], ["O", 0.7537, 0.2417, 0.6857], ["O", 0.7716, 0.8042, 0.6786], ["O", 0.1589, 0.5507, 0.8651], ["O", 0.2911, 0.0654, 0.7663], ["Si", 0.1787, 0.6811, 0.6425], ["O", 0.2969, 0.4606, 0.9], ["O", 0.5042, 0.7293, 0.6832], ["O", 0.5363, 0.2748, 0.7491], ["O", 0.6933, 0.8046, 0.9634], ["O", 0.3698, 0.0783, 0.6979], ["O", 0.0362, 0.5369, 0.6331], ["Si", 0.8083, 0.469, 0.9505], ["O", 0.5966, 0.4274, 0.8926], ["Si", 0.5029, 0.338, 0.6442], ["La", 0.3911, 0.3384, 0.9195], ["Si", 0.1651, 0.0076, 0.7896], ["O", 0.8026, 0.1793, 0.6342], ["O", 0.7842, 0.4034, 0.8622], ["O", 0.1235, 0.8523, 0.7969], ["O", 0.9651, 0.1872, 0.6765], ["O", 0.1385, 0.5633, 0.9197], ["Si", 0.6977, 0.2664, 0.8424], ["O", 0.1155, 0.2684, 0.6302], ["O", 0.5259, 0.5321, 0.7979], ["O", 0.9519, 0.477, 0.9625], ["Si", 0.6495, 0.8323, 0.6674], ["Si", 0.3248, 0.0051, 0.9499], ["O", 0.8515, 0.1325, 0.7972], ["O", 0.3784, 0.7277, 0.8922], ["O", 0.8703, 0.6794, 0.6327], ["O", 0.3473, 0.36, 0.8319], ["Si", 0.03, 0.1082, 0.8862], ["O", 0.6259, 0.9325, 0.8914], ["O", 0.0082, 0.296, 0.9401], ["O", 0.57, 0.7197, 0.8581], ["Si", 0.079, 0.4602, 0.9465], ["Si", 0.7218, 0.9849, 0.7842], ["La", 0.4206, 0.0346, 0.8748], ["Si", 0.3729, 0.223, 0.7536], ["O", 0.1953, 0.8626, 0.9625], ["O", 0.4879, 0.3321, 0.6786], ["O", 0.7507, 0.1312, 0.9619], ["O", 0.5137, 0.5244, 0.9595], ["O", 0.3923, 0.1855, 0.6311], ["O", 0.8591, 0.3244, 0.7589], ["O", 0.837, 0.7272, 0.7679], ["Si", 0.1348, 0.7159, 0.8017], ["O", 0.1461, 0.8109, 0.6328], ["O", 0.2125, 0.0947, 0.8192], ["O", 0.6407, 0.8223, 0.6336], ["O", 0.1049, 0.1918, 0.8575], ["O", 0.6618, 0.3694, 0.635], ["O", 0.5394, 0.6451, 0.7337], ["Si", 0.8972, 0.8831, 0.7574], ["O", 0.7632, 0.7243, 0.8274], ["O", 0.1189, 0.637, 0.773], ["O", 0.4231, 0.7069, 0.9593], ["O", 0.1886, 0.6749, 0.6761], ["La", 0.6142, 0.508, 0.8407], ["O", 0.8252, 0.4459, 0.9179], ["Si", 0.3407, 0.2047, 0.6932], ["O", 0.5394, 0.2297, 0.8416], ["La", 0.6462, 0.5415, 0.7519], ["O", 0.936, 0.8892, 0.7238], ["O", 0.2913, 0.597, 0.7186], ["O", 0.2212, 0.3022, 0.9625], ["La", 0.0372, 0.8034, 0.9083], ["O", 0.8977, 0.135, 0.8914], ["O", 0.5736, 0.6884, 0.915], ["Si", 0.6346, 0.1532, 0.9467], ["Si", 0.7594, 0.0464, 0.8729], ["O", 0.2006, 0.4325, 0.6741], ["O", 0.0227, 0.4662, 0.7065], ["O", 0.175, 0.5054, 0.974], ["Si", 0.1245, 0.2687, 0.664], ["O", 0.0248, 0.6245, 0.8278], ["O", 0.1822, 0.8013, 0.8726], ["O", 0.5965, 0.1568, 0.9148], ["O", 0.3148, 0.2535, 0.7242], ["La", 0.5563, 0.0839, 0.7206], ["Si", 0.8079, 0.1515, 0.6677], ["Si", 0.0036, 0.8224, 0.6444], ["O", 0.8156, 0.6101, 0.9605], ["La", 0.1039, 0.4464, 0.7572], ["O", 0.4816, 0.4629, 0.6321], ["Si", 0.873, 0.7764, 0.6987], ["Si", 0.2476, 0.2029, 0.8452], ["O", 0.9896, 0.9493, 0.8877], ["Si", 0.5384, 0.7628, 0.8895], ["O", 0.6717, 0.319, 0.9619], ["O", 0.4819, 0.0279, 0.9619], ["O", 0.9893, 0.0525, 0.9618], ["O", 0.2989, 0.9955, 0.9167], ["O", 0.6931, 0.9923, 0.6771]]}, "definitions": "The barrier for holes is the channel's valence edge less the insulator's, and that for electrons is the insulator's conduction edge less the channel's. By our own rule, the glass's valence edge passes over one filled level for every 20 anions, which in oxides usually puts it 0.2 to 0.7 eV under the highest, and with nitrogen can put it further. Its conduction edge passes over up to as many empty levels that are spread over fewer than ten atoms.", "run_times": ["r²SCAN and HSE06 on the channel's crystal (4 atoms): 11 s on 16 vCPUs (Intel Xeon).", "melt, quench and vibrations of the glass with PET-MAD, 6 runs (116 atoms): 2,178 to 2,872 s each on 4 vCPUs (AMD EPYC).", "r²SCAN relaxation of the glass in the DFT code, 6 runs (116 atoms): 149 to 492 s each on 16 vCPUs (AMD EPYC).", "levels of the glass in the DFT code, once with HSE06 and twice with dielectric-dependent PBE0, 6 runs (116 atoms): 288 to 485 s each on 16 vCPUs (AMD EPYC, Intel Xeon).", "melt and quench of the insulator on the channel with PET-MAD, 10 runs (293 atoms): 665 to 2,904 s each on 16 vCPUs (AMD EPYC, Intel Xeon).", "r²SCAN relaxation of the stack in the DFT code, 10 runs (383 atoms): 423 to 1,124 s each on 16 vCPUs (Intel Xeon)."]}